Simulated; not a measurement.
{"formula": "InNb3O9", "space_group": "P2_1", "property": "infrared spectrum", "method": {"name": "r²SCAN, from the harmonic vibrations at Γ and the Born charges", "program": "dft", "known_error": "In our tests of r²SCAN on 200 measured infrared and Raman lines of 41 crystals, half of the frequencies were within 1.6% and nine in ten within 7%, soft ones worst, but no intensity was compared with a measurement."}, "notes": ["By symmetry, the optical modes are 38A + 37B, seen in both Raman and infrared spectra.", "Only a few kinds of bond are examined in naming a mode's motion, so it may also stretch others.", "The lines are at their harmonic, transverse frequencies. Stability away from Γ wasn't calculated. Intensities are areas, averaged over directions and for a mole of the formula as it's written. A relative one has the largest as 100. Brackets give the direction of the field that is absorbed. Only the main shares of the kinetic energy are given.", "The remaining notes are on the crystal's structure and ground state.", "In a wide-gap oxide of Ti, V, Nb, Ta, Mo or W, the gap in r²SCAN is typically 0 to 15% below the measured edge of absorption, by our tests."], "caution": "Some of these results are doubtful; see the notes after them.", "structure": {"cell": {"a": 5.095, "b": 7.496, "c": 8.265, "beta": 91.67}, "sites": [["In", "2a", 0.0255, 0, 0.4447], ["Nb", "2a", 0.0096, 0.1989, 0], ["Nb", "2a", 0.4703, 0.7595, 0.6941], ["Nb", "2a", 0.482, 0.243, 0.7011], ["O", "2a", 0.1183, 0.9743, 0.9759], ["O", "2a", 0.1535, 0.6569, 0.7815], ["O", "2a", 0.1513, 0.2956, 0.7919], ["O", "2a", 0.248, 0.2903, 0.4734], ["O", "2a", 0.2661, 0.6808, 0.4715], ["O", "2a", 0.3224, 0.2919, 0.1246], ["O", "2a", 0.3306, 0.6679, 0.1184], ["O", "2a", 0.3201, 0.988, 0.6512], ["O", "2a", 0.3877, 0.9856, 0.3156]], "relaxed_in": "r²SCAN", "starting_structure": "a calculated one from the Alexandria database"}, "values": {"infrared_active_lines": 75, "strongest_line_cm-1": 802, "its_intensity_km_per_mol": 1588, "total_intensity_km_per_mol": 22849, "highest_polar_longitudinal_frequency_cm-1": 959, "lines": [{"frequency_cm-1": 57, "symmetry": "A (∥ b)", "relative_intensity": 7, "raman_active": true, "kinetic_energy": "In 47%, Nb 38%, O 16%"}, {"frequency_cm-1": 82, "symmetry": "A (∥ b)", "relative_intensity": 2, "raman_active": true, "kinetic_energy": "Nb 73%, O 17%"}, {"frequency_cm-1": 84, "symmetry": "B (⊥ b)", "relative_intensity": 19, "raman_active": true, "kinetic_energy": "Nb 51%, In 37%"}, {"frequency_cm-1": 87, "symmetry": "A (∥ b)", "relative_intensity": 7, "raman_active": true, "kinetic_energy": "In 65%, Nb 28%"}, {"frequency_cm-1": 101, "symmetry": "A (∥ b)", "relative_intensity": 2, "raman_active": true, "kinetic_energy": "Nb 53%, O 29%, In 18%"}, {"frequency_cm-1": 105, "symmetry": "B (⊥ b)", "relative_intensity": 7, "raman_active": true, "kinetic_energy": "Nb 50%, In 40%"}, {"frequency_cm-1": 119, "symmetry": "A (∥ b)", "relative_intensity": 0, "raman_active": true, "kinetic_energy": "Nb 65%, In 27%"}, {"frequency_cm-1": 123, "symmetry": "B (⊥ b)", "relative_intensity": 7, "raman_active": true, "kinetic_energy": "In 74%"}, {"frequency_cm-1": 144, "symmetry": "B (⊥ b)", "relative_intensity": 84, "raman_active": true, "kinetic_energy": "O 51%, Nb 36%"}, {"frequency_cm-1": 153, "symmetry": "A (∥ b)", "relative_intensity": 5, "raman_active": true, "kinetic_energy": "In 38%, O 32%, Nb 31%"}, {"frequency_cm-1": 167, "symmetry": "A (∥ b)", "relative_intensity": 13, "raman_active": true, "kinetic_energy": "Nb 53%, O 45%"}, {"frequency_cm-1": 171, "symmetry": "B (⊥ b)", "relative_intensity": 69, "raman_active": true, "kinetic_energy": "O 52%, Nb 48%"}, {"frequency_cm-1": 175, "symmetry": "B (⊥ b)", "relative_intensity": 18, "raman_active": true, "kinetic_energy": "Nb 68%, O 27%"}, {"frequency_cm-1": 177, "symmetry": "A (∥ b)", "relative_intensity": 13, "raman_active": true, "kinetic_energy": "O 58%, In 22%, Nb 21%"}, {"frequency_cm-1": 186, "symmetry": "B (⊥ b)", "relative_intensity": 22, "raman_active": true, "kinetic_energy": "Nb 45%, In 31%, O 24%"}, {"frequency_cm-1": 194, "symmetry": "B (⊥ b)", "relative_intensity": 23, "raman_active": true, "kinetic_energy": "O 55%, Nb 36%"}, {"frequency_cm-1": 198, "symmetry": "A (∥ b)", "relative_intensity": 17, "raman_active": true, "kinetic_energy": "O 66%, Nb 18%, In 16%"}, {"frequency_cm-1": 200, "symmetry": "A (∥ b)", "relative_intensity": 51, "raman_active": true, "kinetic_energy": "O 51%, Nb 46%"}, {"frequency_cm-1": 208, "symmetry": "A (∥ b)", "relative_intensity": 1, "raman_active": true, "kinetic_energy": "O 57%, Nb 36%"}, {"frequency_cm-1": 210, "symmetry": "B (⊥ b)", "relative_intensity": 69, "raman_active": true, "kinetic_energy": "O 63%, Nb 34%"}, {"frequency_cm-1": 216, "symmetry": "B (⊥ b)", "relative_intensity": 1, "raman_active": true, "kinetic_energy": "O 84%"}, {"frequency_cm-1": 225, "symmetry": "A (∥ b)", "relative_intensity": 13, "raman_active": true, "kinetic_energy": "O 59%, Nb 39%"}, {"frequency_cm-1": 233, "symmetry": "A (∥ b)", "relative_intensity": 0, "raman_active": true, "kinetic_energy": "O 51%, Nb 43%"}, {"frequency_cm-1": 238, "symmetry": "B (⊥ b)", "relative_intensity": 31, "raman_active": true, "kinetic_energy": "O 81%, Nb 19%"}, {"frequency_cm-1": 252, "symmetry": "A (∥ b)", "relative_intensity": 0, "raman_active": true, "kinetic_energy": "O 74%, Nb 23%"}, {"frequency_cm-1": 256, "symmetry": "B (⊥ b)", "relative_intensity": 0, "raman_active": true, "kinetic_energy": "Nb 55%, O 39%"}, {"frequency_cm-1": 265, "symmetry": "A (∥ b)", "relative_intensity": 3, "raman_active": true, "kinetic_energy": "Nb 51%, O 46%"}, {"frequency_cm-1": 272, "symmetry": "B (⊥ b)", "relative_intensity": 1, "raman_active": true, "kinetic_energy": "O 50%, Nb 44%"}, {"frequency_cm-1": 275, "symmetry": "B (⊥ b)", "relative_intensity": 2, "raman_active": true, "kinetic_energy": "O 83%"}, {"frequency_cm-1": 278, "symmetry": "A (∥ b)", "relative_intensity": 2, "raman_active": true, "kinetic_energy": "O 84%, Nb 15%"}, {"frequency_cm-1": 288, "symmetry": "B (⊥ b)", "relative_intensity": 8, "raman_active": true, "kinetic_energy": "O 80%, Nb 20%"}, {"frequency_cm-1": 295, "symmetry": "A (∥ b)", "relative_intensity": 10, "raman_active": true, "kinetic_energy": "O 90%"}, {"frequency_cm-1": 301, "symmetry": "A (∥ b)", "relative_intensity": 0, "raman_active": true, "kinetic_energy": "O 88%"}, {"frequency_cm-1": 313, "symmetry": "B (⊥ b)", "relative_intensity": 63, "raman_active": true, "kinetic_energy": "O 67%, Nb 29%"}, {"frequency_cm-1": 315, "symmetry": "A (∥ b)", "relative_intensity": 8, "raman_active": true, "kinetic_energy": "O 83%, Nb 17%"}, {"frequency_cm-1": 317, "symmetry": "B (⊥ b)", "relative_intensity": 14, "raman_active": true, "kinetic_energy": "O 90%"}, {"frequency_cm-1": 326, "symmetry": "A (∥ b)", "relative_intensity": 3, "raman_active": true, "kinetic_energy": "O 77%, Nb 22%", "motion": "stretches Nb–O"}, {"frequency_cm-1": 327, "symmetry": "B (⊥ b)", "relative_intensity": 21, "raman_active": true, "kinetic_energy": "O 70%, Nb 22%"}, {"frequency_cm-1": 340, "symmetry": "B (⊥ b)", "relative_intensity": 12, "raman_active": true, "kinetic_energy": "O 87%"}, {"frequency_cm-1": 346, "symmetry": "A (∥ b)", "relative_intensity": 23, "raman_active": true, "kinetic_energy": "O 95%"}, {"frequency_cm-1": 360, "symmetry": "A (∥ b)", "relative_intensity": 8, "raman_active": true, "kinetic_energy": "O 87%"}, {"frequency_cm-1": 362, "symmetry": "B (⊥ b)", "relative_intensity": 41, "raman_active": true, "kinetic_energy": "O 93%"}, {"frequency_cm-1": 372, "symmetry": "B (⊥ b)", "relative_intensity": 46, "raman_active": true, "kinetic_energy": "O 84%, Nb 15%"}, {"frequency_cm-1": 379, "symmetry": "A (∥ b)", "relative_intensity": 3, "raman_active": true, "kinetic_energy": "O 93%"}, {"frequency_cm-1": 384, "symmetry": "B (⊥ b)", "relative_intensity": 39, "raman_active": true, "kinetic_energy": "O 93%"}, {"frequency_cm-1": 391, "symmetry": "A (∥ b)", "relative_intensity": 4, "raman_active": true, "kinetic_energy": "O 70%, Nb 30%", "motion": "stretches Nb–O"}, {"frequency_cm-1": 396, "symmetry": "B (⊥ b)", "relative_intensity": 44, "raman_active": true, "kinetic_energy": "O 82%, Nb 18%"}, {"frequency_cm-1": 401, "symmetry": "A (∥ b)", "relative_intensity": 1, "raman_active": true, "kinetic_energy": "O 89%"}, {"frequency_cm-1": 415, "symmetry": "B (⊥ b)", "relative_intensity": 0, "raman_active": true, "kinetic_energy": "O 91%"}, {"frequency_cm-1": 417, "symmetry": "B (⊥ b)", "relative_intensity": 7, "raman_active": true, "kinetic_energy": "O 85%"}, {"frequency_cm-1": 428, "symmetry": "A (∥ b)", "relative_intensity": 14, "raman_active": true, "kinetic_energy": "O 91%"}, {"frequency_cm-1": 434, "symmetry": "A (∥ b)", "relative_intensity": 0, "raman_active": true, "kinetic_energy": "O 95%"}, {"frequency_cm-1": 438, "symmetry": "B (⊥ b)", "relative_intensity": 5, "raman_active": true, "kinetic_energy": "O 94%"}, {"frequency_cm-1": 452, "symmetry": "A (∥ b)", "relative_intensity": 7, "raman_active": true, "kinetic_energy": "O 96%"}, {"frequency_cm-1": 454, "symmetry": "B (⊥ b)", "relative_intensity": 2, "raman_active": true, "kinetic_energy": "O 76%, Nb 24%"}, {"frequency_cm-1": 474, "symmetry": "A (∥ b)", "relative_intensity": 28, "raman_active": true, "kinetic_energy": "O 86%", "motion": "stretches Nb–O"}, {"frequency_cm-1": 485, "symmetry": "B (⊥ b)", "relative_intensity": 6, "raman_active": true, "kinetic_energy": "O 91%"}, {"frequency_cm-1": 499, "symmetry": "A (∥ b)", "relative_intensity": 0, "raman_active": true, "kinetic_energy": "O 94%"}, {"frequency_cm-1": 524, "symmetry": "B (⊥ b)", "relative_intensity": 20, "raman_active": true, "kinetic_energy": "O 95%", "motion": "stretches Nb–O"}, {"frequency_cm-1": 560, "symmetry": "B (⊥ b)", "relative_intensity": 35, "raman_active": true, "kinetic_energy": "O 89%", "motion": "stretches Nb–O"}, {"frequency_cm-1": 560, "symmetry": "A (∥ b)", "relative_intensity": 79, "raman_active": true, "kinetic_energy": "O 92%", "motion": "stretches Nb–O"}, {"frequency_cm-1": 575, "symmetry": "A (∥ b)", "relative_intensity": 14, "raman_active": true, "kinetic_energy": "O 93%", "motion": "stretches Nb–O"}, {"frequency_cm-1": 601, "symmetry": "B (⊥ b)", "relative_intensity": 36, "raman_active": true, "kinetic_energy": "O 91%", "motion": "stretches Nb–O"}, {"frequency_cm-1": 606, "symmetry": "B (⊥ b)", "relative_intensity": 42, "raman_active": true, "kinetic_energy": "O 86%", "motion": "stretches Nb–O"}, {"frequency_cm-1": 621, "symmetry": "A (∥ b)", "relative_intensity": 1, "raman_active": true, "kinetic_energy": "O 92%", "motion": "stretches Nb–O"}, {"frequency_cm-1": 633, "symmetry": "B (⊥ b)", "relative_intensity": 97, "raman_active": true, "kinetic_energy": "O 90%", "motion": "stretches Nb–O"}, {"frequency_cm-1": 642, "symmetry": "A (∥ b)", "relative_intensity": 0, "raman_active": true, "kinetic_energy": "O 85%", "motion": "stretches Nb–O"}, {"frequency_cm-1": 672, "symmetry": "A (∥ b)", "relative_intensity": 0, "raman_active": true, "kinetic_energy": "O 96%", "motion": "stretches Nb–O"}, {"frequency_cm-1": 686, "symmetry": "A (∥ b)", "relative_intensity": 100, "raman_active": true, "kinetic_energy": "O 91%", "motion": "stretches Nb–O"}, {"frequency_cm-1": 715, "symmetry": "B (⊥ b)", "relative_intensity": 0, "raman_active": true, "kinetic_energy": "O 86%", "motion": "stretches Nb–O"}, {"frequency_cm-1": 802, "symmetry": "B (⊥ b)", "relative_intensity": 100, "raman_active": true, "kinetic_energy": "O 97%", "motion": "stretches Nb–O"}, {"frequency_cm-1": 820, "symmetry": "A (∥ b)", "relative_intensity": 2, "raman_active": true, "kinetic_energy": "O 99%", "motion": "stretches Nb–O"}, {"frequency_cm-1": 847, "symmetry": "B (⊥ b)", "relative_intensity": 1, "raman_active": true, "kinetic_energy": "O 94%", "motion": "stretches Nb–O"}, {"frequency_cm-1": 919, "symmetry": "A (∥ b)", "relative_intensity": 0, "raman_active": true, "kinetic_energy": "O 93%", "motion": "stretches Nb–O"}, {"frequency_cm-1": 958, "symmetry": "B (⊥ b)", "relative_intensity": 0, "raman_active": true, "kinetic_energy": "O 94%", "motion": "stretches Nb–O"}]}, "ground_state": {"method": "r²SCAN", "program": "dft", "energy_above_hull_meV_per_atom": 58, "magnetic_order": "none"}, "notes_on_the_results": {"notes": ["The second strongest line, at 686 cm⁻¹, is 100% as strong as the strongest, so a small error could make them change places.", "The Born charges, as means over directions and each element's atoms, are 3.96 for In, 6.97 for Nb and −2.76 for O. A line's dipole needn't follow from the mean Born charges, since their principal values run from −6.17 to −0.98 for O."]}, "run_times": {"this_property": ["r²SCAN DFPT Γ-point phonons, permittivity and Born charges with their ground state (26 atoms, 36 k-points, further k-points of its own for the field's response): 7 s on one H100 GPU."]}}